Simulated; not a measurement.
{"formula": "La8CoAu2", "space_group": "C2/m", "property": "Mössbauer parameters", "of": {"nucleus": "197Au"}, "method": {"name": "r²SCAN", "program": "dft", "known_error": "Those of linear gold(I) were 11 to 38% too small, and those of square-planar gold(III) up to 1.9 mm/s off, most of all where the measured one is near zero. These runs use the DFT code's usual PAW data, as the ground state did."}, "notes": ["The hyperfine field rests on the calculated magnetic order, leaves out its orbital and dipolar parts, which can be as large, and isn't given as a value. It has hardly been tested at this nucleus, and may be several times off.", "Spin–orbit coupling is left out, which can move the gradients at and beside Au. In our tests it moved some heavy elements' by next to nothing, and Bi's in Bi₂Se₃ by over half.", "The gradients are those of the magnetic state, whose order, uneven filling of the orbitals or slight distortion can give a site a gradient or an asymmetry that the structure's symmetry forbids.", "The line was fitted to shifts from −1.47 to +2.45 mm/s, so one outside that range may be further off.", "The remaining notes are on the crystal's structure and ground state.", "r²SCAN puts the magnetic metals Cr, Fe and Co too low in energy beside many of their compounds, so one that has been made can seem unstable, most of all where that element is among its competing phases.", "r²SCAN can give a metal moments that are too large, or that the real one lacks, and can choose the wrong order."], "structure": {"cell": {"a": 19.367, "b": 3.987, "c": 9.312, "beta": 93.53}, "sites": [["La", "4i", 0.0905, 0, 0.5134], ["La", "4i", 0.1535, 0, 0.9916], ["La", "4i", 0.2766, 0, 0.6621], ["La", "4i", 0.4951, 0, 0.807], ["Co", "2a", 0, 0, 0], ["Au", "4i", 0.3361, 0, 0.2651]], "relaxed_in": "r²SCAN", "starting_structure": "a calculated one from the Alexandria database"}, "values": {"sites": {"Au": {"isomer_shift_mm_per_s": null, "quadrupole_splitting_mm_per_s": 2.28, "Vzz_1e21_V_per_m2": 20.6, "asymmetry": 0.53, "Vzz_axis": "along b", "contact_hyperfine_field_T": null}}}, "ground_state": {"method": "r²SCAN", "program": "dft", "energy_above_hull_meV_per_atom": 48, "magnetic_order": "ferromagnetic", "kind_of_order_is_decided_in_this_method": false}, "notes_on_the_results": {"notes": ["The parameters are for atoms at rest. Velocities are for the γ ray of 77.3 keV. The splitting has the sign of eQVzz, for the ground level's tabulated quadrupole moment Q of +547 mb (Stone, IAEA, INDC(NDS)-0833, 2021).", "At Au the isomer shift comes out as +7.74 mm/s.", "At Au the calculation gives a contact hyperfine field of +11.1 T, counted as positive along the crystal's net spin moment.", "By Löwdin's projections in the DFT code, Au's d orbitals hold 9.53 electrons, and dxy + dx²−y² − (dxz + dyz)/2 − dz² is 0.00, with z along the axis of Vzz. These counts move charge from anions to cations, so they compare only between sites with like neighbours, and to about 0.03 electron. A positive imbalance makes Vzz more positive, but uneven p orbitals, which aren't counted, often outweigh it.", "The isomer shift is against a source in Pt, from the density at the nucleus by a straight line that is fitted to the measured shifts of 12 sites. It misses those by nearly a fifth of their range, so the shift isn't given as a value."]}, "run_times": {"this_property": ["r²SCAN single point with electric field gradients (11 atoms, 576 k-points, spin-polarised): 9.2 min on 16 vCPUs (Intel Xeon).", "r²SCAN single point with electric field gradients on a coarser k-mesh as a check (11 atoms, 270 k-points, spin-polarised): 3.2 min on 16 vCPUs (Intel Xeon).", "r²SCAN single point, 2 runs (11 atoms, 270 k-points, spin-polarised): 2.3 to 6.1 min each on 16 vCPUs (AMD EPYC).", "Together these used 5.6 vCPU-hours."]}}